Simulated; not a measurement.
{"formula": "Fe2CoPt6", "space_group": "Fmmm", "property": "plasma frequency and Fermi velocity", "method": {"name": "r²SCAN", "program": "The DFT code and BoltzTraP2 26.3.1", "known_error": "In our tests on 28 metals, its plasma frequencies missed the measured ones by 13% in the median and were mostly too high, most of all in the magnets Fe and FeSn, at 1.7 and 2.6 times the measured."}, "notes": ["BoltzTraP2 interpolated the bands from 790 irreducible k-points. The sums over the Fermi surface are at 300 K, without spin–orbit coupling. The plasma frequency is Drude's, unscreened. All electrons are taken to have one mean free path λ, which isn't calculated. Correlations that make electrons heavier are left out.", "These are the figures of the magnetic order that is given, and can change much with that order.", "The remaining notes are on the crystal's structure and ground state.", "r²SCAN can give a metal moments that are too large, or that the real one lacks, and can choose the wrong order."], "structure": {"cell": {"a": 3.885, "b": 11.332, "c": 11.687}, "sites": [["Fe", "8i", 0, 0, 0.3411], ["Co", "4a", 0, 0, 0], ["Pt", "8h", 0, 0.3407, 0], ["Pt", "16m", 0, 0.1554, 0.1674]], "relaxed_in": "r²SCAN", "starting_structure": "a calculated one from the Alexandria database"}, "values": {"plasma_frequency_eV": 6.49, "rms_fermi_velocity_1e5_m_per_s": 7.13, "resistivity_times_mean_free_path_1e-16_ohm_m2": 9.43, "lowest_plasma_frequency_eV": 5.4, "highest_plasma_frequency_eV": 6.98, "resistivity_times_mean_free_path_along_best_axis_1e-16_ohm_m2": 7.96, "resistivity_times_mean_free_path_along_worst_axis_1e-16_ohm_m2": 14.5, "spin_polarisation_of_current_percent": 40}, "ground_state": {"method": "r²SCAN", "program": "dft", "energy_above_hull_meV_per_atom": 0, "magnetic_order": "ferromagnetic"}, "notes_on_the_results": {"notes": ["The plasma frequency is 6.98 eV along a, 6.96 along c and 5.40 along b, with a root mean square of 6.49.", "The resistivity times λ is 7.96 × 10⁻¹⁶ Ω m² along a, 8.08 along c and 14.5 along b, with a harmonic mean of 9.43.", "The mean plasma frequency is 5.43 eV for the majority spin and 3.56 eV for the minority spin, which add in squares. In these sums the two spins have 0.17 and 0.28 states per eV and atom, with root-mean-square velocities of 9.64 and 4.98 × 10⁵ m/s. With one relaxation time, the current's spin polarisation is 40%, in favour of the majority spin."]}, "run_times": {"this_property": ["r²SCAN single point with band energies, 6 runs (9 atoms, 648 k-points, spin-polarised): from 20 s (bands at 121 k-points) to 40 s (bands at 320 k-points) on 16 vCPUs (AMD EPYC), summing to 2.8 min.", "BoltzTraP2, band interpolation and Boltzmann transport, 3 runs (9 atoms): from 30 s (13 bands, 790 irreducible k-points) to 31 s (13 bands, 259 irreducible k-points) on 4 vCPUs (AMD EPYC), summing to 92 s.", "Together these used 51 vCPU-minutes."]}}